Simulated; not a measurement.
{"material": "amorphous Si₅₃Al₄₀Ba₇ oxynitride with 10% N", "family": "silicate glasses and oxynitrides", "design": {"base": "Si", "second": "Ba", "second_percent": 7, "third": "Al", "third_percent": 40, "fourth": null, "fourth_percent": 0, "nitrogen": 10}, "nominal_atomic_percent": {"Al": 15.11, "Ba": 2.64, "N": 6.22, "O": 56.01, "Si": 20.02}, "method": "One cell of this glass, which learned potentials quenched from the melt and DFT then relaxed. One cell's values scatter about the glass's. Springs kept the hot anions from pairing. So fast a quench leaves more disorder than a real glass has, and the composition may really crystallise or unmix. VASP then calculated the cells in r²SCAN+rVV10 at one k-point, without spin. A cell counts as relaxed if no force is over 0.15 eV/Å. A learned potential proposes how the ions follow a strain or a field, and directions in which it slides are pinned. That can leave one cell's modulus a fifth too high. The moduli are Voigt's averages, an upper bound. Neighbours are counted within 1.32 times the cation's usual distance to its three nearest anions, and their means are over the cations. The mean bond length averages each kind of bond's median. The formation energy is from the elements' crystals and molecules, whose runs had their own cutoff and k-meshes, with no correction. The electrons' responses are plain r²SCAN's. The spectrum is of independent electrons on a finer mesh, with the empty bands raised by HSE06's shift. Tauc's line is fitted where α is 30,000 to 200,000 per cm, and no gap is given where it ends well below the cells' lowest transitions. The index is at 633 nm, from ε∞ in a finite field, with that spectrum's dispersion.", "check_against_measurements": {"summary": "Against measurements on dense films and bulk glasses of oxides and oxynitrides, this method's mean error, and its root-mean-square error in a change, were: density 1% low and 5% (45 cases); Young's modulus 18% low and 21% (29 cases); index 1% high and 3% (34 cases); dielectric constant κ 3% low and 37% (76 cases); Tauc gap 13% low and 23% (31 cases, and 1 with no value). Over amorphous materials of all sorts, they were 1% high and 2% for 50 bond lengths, and 1% high and 13% for 53 coordination numbers. No formation energy or thermal conductivity was compared.", "properties": {"density": {"bar": "met", "least_change_taken_as_resolved": "12%"}, "Young's modulus": {"bar": "missed, with an error in a change of 21% (23% among films), against a bar of 11% and 64% for predicting no change", "least_change_taken_as_resolved": "26%"}, "refractive index": {"bar": "missed, with an error in a change of 4.1% among films, against a bar of 3.5% and 19% for predicting no change", "least_change_taken_as_resolved": "7%"}, "dielectric constant κ": {"bar": "missed, with an error in a change of 37% (45% among films), against a bar of 15% and 90% for predicting no change", "least_change_taken_as_resolved": "57%"}, "Tauc gap": {"bar": "missed, with an error in a change of 23%, against a bar of 9% and 39% for predicting no change", "least_change_taken_as_resolved": "26%"}, "mean bond length": {"bar": "missed, with an error in a change of 2.7% among films, against a bar of 2% and 22% for predicting no change", "least_change_taken_as_resolved": "4%"}, "mean coordination number": {"bar": "missed, with an error in a change of 13% (15% among films), against a bar of 10% and 69% for predicting no change", "least_change_taken_as_resolved": "17%"}}}, "atoms_in_the_cell": {"Al": 14, "Ba": 2, "N": 6, "O": 54, "Si": 20}, "density_g_per_cm3": 2.839, "youngs_modulus_gpa": 90.034, "mean_coordination": 4.278, "mean_bond_length_angstrom": 1.828, "formation_energy_ev_per_atom": -2.846, "bulk_modulus_gpa": 55.513, "shear_modulus_gpa": 36.608, "failures": [], "structure_from_the_learned_potential": {"cubic_cell_side_angstrom": 10.815, "positions_angstrom": {"Al": [[4.353, 2.162, 4.978], [8.628, 8.993, 9.142], [1.745, 1.496, 3.099], [3.675, 5.888, 10.556], [7.235, 1.33, 4.815], [6.433, 5.212, 9.317], [7.641, 9.206, 4.92], [9.938, 10.686, 5.682], [7.414, 7.548, 7.233], [9.1, 3.679, 10.244], [6.172, 10.432, 7.341], [6.277, 2.574, 7.371], [10.581, 7.136, 8.723], [9.652, 5.194, 2.289]], "Ba": [[3.047, 9.957, 10.728], [5.685, 6.381, 3.77]], "N": [[1.504, 8.271, 3.629], [1.291, 3.735, 5.173], [10.323, 6.552, 10.501], [0.436, 6.108, 2.235], [2.002, 10.526, 2.821], [7.728, 7.915, 10.416]], "O": [[10.498, 3.286, 9.32], [8.981, 3.715, 1.34], [0.743, 8.634, 1.057], [9.591, 4.435, 3.874], [2.662, 1.646, 4.803], [8.483, 1.162, 1.888], [7.221, 5.154, 5.056], [9.505, 4.107, 6.157], [8.411, 6.266, 1.696], [10.17, 10.708, 7.378], [8.903, 0.78, 4.392], [7.667, 2.908, 3.645], [8.747, 10.645, 9.693], [8.105, 5.182, 10.055], [6.821, 1.061, 8.2], [4.233, 1.851, 0.08], [0.049, 1.78, 2.787], [9.328, 9.156, 5.22], [5.537, 6.161, 10.628], [4.489, 10.077, 7.425], [4.925, 1.948, 6.548], [9.014, 7.384, 7.964], [6.805, 9.596, 3.382], [3.516, 5.786, 8.864], [2.544, 9.833, 5.61], [4.921, 8.625, 10.063], [6.146, 3.852, 8.433], [6.351, 2.574, 1.481], [0.701, 0.737, 9.497], [5.528, 1.074, 4.06], [1.472, 2.271, 7.488], [3.271, 7.779, 7.09], [7.468, 2.656, 5.991], [6.331, 6.758, 8.418], [2.322, 6.869, 0.282], [6.86, 7.813, 5.617], [1.931, 9.835, 8.114], [4.985, 0.131, 1.818], [7.203, 9.169, 8.009], [8.026, 2.386, 10.079], [3.696, 4.425, 0.644], [0.319, 6.18, 4.978], [10.117, 10.026, 2.681], [6.99, 10.666, 5.796], [2.656, 5.848, 3.89], [2.577, 2.478, 1.969], [2.075, 2.834, 10.093], [0.381, 1.046, 5.348], [10.58, 8.927, 9.173], [4.267, 9.336, 3.763], [6.404, 0.443, 10.625], [1.117, 6.497, 7.905], [4.112, 3.84, 4.533], [3.06, 5.324, 6.421]], "Si": [[0.767, 9.368, 2.499], [5.547, 1.312, 0.823], [0.383, 10.289, 8.5], [7.882, 2.656, 2.019], [3.112, 9.374, 7.065], [8.186, 3.926, 5.074], [2.697, 6.345, 7.627], [7.615, 0.919, 9.658], [5.427, 10.39, 3.272], [8.637, 6.593, 0.112], [2.794, 4.644, 5.004], [2.647, 9.495, 4.041], [0.942, 2.324, 9.07], [9.666, 0.744, 2.915], [6.114, 7.63, 9.912], [1.405, 2.139, 5.861], [0.78, 6.967, 0.778], [3.093, 2.966, 0.536], [1.212, 6.616, 3.665], [10.661, 4.64, 5.156]]}}, "structure_relaxed_by_dft": {"cubic_cell_side_angstrom": 10.813, "positions_angstrom": {"Al": [[4.346, 2.166, 4.967], [8.639, 8.989, 9.155], [1.739, 1.511, 3.067], [3.695, 5.901, 10.557], [7.233, 1.331, 4.829], [6.431, 5.203, 9.333], [7.638, 9.205, 4.912], [9.941, 10.672, 5.665], [7.422, 7.54, 7.237], [9.109, 3.686, 10.253], [6.183, 10.414, 7.353], [6.242, 2.573, 7.386], [10.584, 7.123, 8.732], [9.654, 5.191, 2.296]], "Ba": [[3.041, 9.962, 10.732], [5.636, 6.4, 3.794]], "N": [[1.504, 8.28, 3.637], [1.272, 3.731, 5.155], [10.329, 6.536, 10.513], [0.435, 6.114, 2.254], [1.998, 10.532, 2.813], [7.737, 7.919, 10.432]], "O": [[10.504, 3.279, 9.322], [8.983, 3.715, 1.346], [0.742, 8.627, 1.061], [9.565, 4.451, 3.886], [2.656, 1.657, 4.763], [8.464, 1.163, 1.891], [7.182, 5.159, 5.087], [9.486, 4.106, 6.169], [8.408, 6.256, 1.709], [10.192, 10.677, 7.358], [8.894, 0.78, 4.39], [7.662, 2.909, 3.659], [8.763, 10.656, 9.66], [8.106, 5.183, 10.063], [6.801, 1.057, 8.206], [4.252, 1.844, 0.045], [0.041, 1.797, 2.771], [9.328, 9.144, 5.195], [5.549, 6.164, 10.645], [4.502, 10.048, 7.436], [4.9, 1.948, 6.543], [9.022, 7.379, 7.97], [6.81, 9.61, 3.378], [3.553, 5.839, 8.864], [2.559, 9.861, 5.608], [4.929, 8.629, 10.08], [6.109, 3.833, 8.472], [6.346, 2.582, 1.484], [0.718, 0.731, 9.482], [5.529, 1.078, 4.066], [1.468, 2.255, 7.46], [3.26, 7.763, 7.022], [7.441, 2.658, 6.006], [6.349, 6.751, 8.433], [2.338, 6.867, 0.304], [6.849, 7.827, 5.626], [1.941, 9.801, 8.119], [4.98, 0.145, 1.819], [7.211, 9.157, 8.025], [8.033, 2.396, 10.073], [3.714, 4.42, 0.614], [0.302, 6.185, 4.995], [10.113, 10.037, 2.664], [6.986, 10.66, 5.802], [2.651, 5.868, 3.921], [2.563, 2.46, 1.908], [2.108, 2.842, 10.033], [0.38, 1.029, 5.319], [10.586, 8.912, 9.186], [4.267, 9.338, 3.754], [6.439, 0.437, 10.645], [1.132, 6.494, 7.924], [4.1, 3.84, 4.515], [3.052, 5.278, 6.443]], "Si": [[0.764, 9.371, 2.501], [5.556, 1.314, 0.816], [0.391, 10.267, 8.498], [7.878, 2.664, 2.028], [3.117, 9.366, 7.055], [8.156, 3.933, 5.087], [2.708, 6.341, 7.619], [7.624, 0.928, 9.65], [5.426, 10.398, 3.271], [8.641, 6.594, 0.127], [2.78, 4.638, 5.005], [2.641, 9.51, 4.038], [0.95, 2.319, 9.045], [9.659, 0.753, 2.911], [6.128, 7.634, 9.926], [1.394, 2.131, 5.831], [0.786, 6.96, 0.791], [3.109, 2.962, 0.489], [1.201, 6.627, 3.686], [10.641, 4.643, 5.163]]}}, "run_times": ["melt and quench on the learned potential PET-MAD-S 1.6 (with VASP's single points, to correct its pressure), 6 runs (96 to 103 atoms): 6,556 to 7,906 s each on 4 vCPUs (AMD EPYC).", "r²SCAN+rVV10 relaxation in VASP, 6 runs (96 to 103 atoms): 332 to 1,507 s each on 16 vCPUs (AMD EPYC).", "r²SCAN response to a field in VASP, 4 runs (98 to 103 atoms): 1,037 to 2,623 s each on 16 vCPUs (AMD EPYC, Intel Xeon).", "r²SCAN+rVV10 force constants in VASP, 4 runs (98 to 103 atoms): 447 to 1,195 s each on 16 vCPUs (AMD EPYC, Intel Xeon).", "r²SCAN+rVV10 elastic constants in VASP, 6 runs (96 to 103 atoms): 659 to 1,366 s each on 16 vCPUs (AMD EPYC, Intel Xeon).", "HSE06 levels in VASP, 4 runs (98 to 103 atoms): 109 to 432 s each on 16 vCPUs (AMD EPYC).", "r²SCAN optical spectrum in VASP, 4 runs (98 to 103 atoms): 516 to 1,350 s each on 16 vCPUs (AMD EPYC)."]}